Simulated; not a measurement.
{"formula": "LaZn3As3", "space_group": "Pnma", "property": "point defect", "of": {"defect": "interstitial As"}, "method": {"name": "r²SCAN supercell at one k-point, searched from several starting structures in PBEsol, corrected for its size, and set against HSE06's band edges", "program": "VASP 6.6.1, with our DFT code for the band edges and the permittivity, and pydefect 0.10.1 for the correction"}, "notes": ["Charges from +1 to −3 were calculated, in a supercell of 84 atoms whose images lie 11.6 Å apart. There, at one mean-value k-point, away from Γ, VASP relaxed 15 defect structures with PBEsol, and then, with r²SCAN, the best at each charge that the defect held. A relaxation stops, often at its first step in the second functional, once it is predicted to gain under 4 meV more in the first or 8 meV in the second, and that gain is counted. One that runs out of steps may have up to 50 meV left. The size correction (after Kumagai and Oba) uses a static permittivity of 23 to 32 by axis, from our DFT code's perturbation theory with r²SCAN. That functional gives this crystal a direct gap of only 0.50 eV, so the permittivity is a rough one, from a coarse k-mesh that avoids the points of high symmetry.", "Only its likeliest places were calculated, so a lower one may have been missed. Only the nearest neighbours are listed, so longer bonds may be left out."], "caution": "Some of these results are doubtful; see the notes after them.", "values": {"host_band_gap_eV": 0.44, "stable_charges": [1, -1], "transition_levels": [{"charges": "+1/-1", "above_valence_band_eV": 0.32, "below_conduction_band_eV": 0.12}], "formation_energy_with_fermi_level_at_valence_band_top_eV": {"+1": 1.87, "-1": 2.5}, "formation_energy_with_fermi_level_in_mid_gap_eV": 2.09, "growth_for_these_energies": {"favours_the_defect": "most", "chemical_potentials_from_elements_at_0_K_eV": {"As": -0.16}, "in_equilibrium_with": ["solid LaAs from the Materials Project", "solid ZnAs₂ from the Materials Project"]}, "opposite_growth": {"chemical_potentials_from_elements_at_0_K_eV": {"As": -0.63}, "in_equilibrium_with": ["solid LaAs from the Materials Project", "solid LaZn₁₃ from the Materials Project"], "adds_to_formation_energy_eV": 0.47}}, "structure": {"cell": {"a": 12.613, "b": 4.1, "c": 11.563}, "sites": [["La", "4c", 0.1622, 0.25, 0.0602], ["Zn", "4c", 0.0511, 0.25, 0.7655], ["Zn", "4c", 0.2211, 0.25, 0.3485], ["Zn", "4c", 0.4339, 0.25, 0.9643], ["As", "4c", 0.138, 0.25, 0.5664], ["As", "4c", 0.3543, 0.25, 0.7634], ["As", "4c", 0.4139, 0.25, 0.382]], "relaxed_in": "r²SCAN", "starting_structure": "a measured one from the Crystallography Open Database"}, "ground_state": {"method": "r²SCAN", "program": "our DFT code", "energy_above_hull_meV_per_atom": 0, "magnetic_order": "none"}, "notes_on_the_results": {"notes": ["Aligned by the mean electrostatic potential, HSE06's valence-band top lies 0.08 eV below r²SCAN's, and its conduction-band bottom 0.02 eV above r²SCAN's, whose gap is 0.35 eV with the supercell's settings. Unless it is said below, a deep level stays put while those edges move, so its depth changes by that edge's shift.", "The level (+1/−1) takes more than one electron at once (negative U), and there the charge 0 lies 0.12 eV higher by a hydrogen-like estimate.", "At a charge of −1, it has 1 As at 2.37 Å and 3 Zn at 2.41 to 2.64 Å, and one As atom has moved 0.8 Å away from it. At a charge of +1, it has 2 As at 2.39 to 2.49 Å and 2 Zn at 2.40 to 2.73 Å.", "From its element at 0 K, whatever else that would form, it costs 0.16 eV less.", "Much of the conduction-band bottom lies on La, whose 4f levels r²SCAN misplaces, so the defect's levels are less sure than usual.", "Another form of this crystal is 3 meV per atom lower, so this one may be unstable to a distortion that this supercell can't hold.", "The remaining notes are on the crystal's structure and ground state.", "In r²SCAN, a gap as narrow as this crystal's is often half the real one, or less."], "on_the_method": {"known_error": "This sort of defect wasn't checked systematically, but donors' levels deeper than 0.1 eV were 0.4 eV from measured ones on average, and anion vacancies' 0.6 eV; formation energies were 0.5 eV off for Schottky and Frenkel pairs, nearly all in halides, and a like calculation of neutral oxygen vacancies was 0.8 eV off."}}, "run_times": {"this_property": ["Our DFT code, r²SCAN single point (28 atoms, 20 k-points): 16 s on 4 vCPUs (Intel Xeon 6975P-C).", "Our DFT code, HSE06 single point with band energies (28 atoms, 24 k-points, bands at 1 k-point): 7.1 min on 32 vCPUs (Intel Xeon).", "Our DFT code, r²SCAN single point with band energies (28 atoms, 32 k-points, bands at 4 k-points): 42 s on 4 vCPUs (Intel Xeon).", "Our DFT code, r²SCAN DFPT permittivity and Born charges with their ground state (28 atoms, 12 k-points): 12 min on 16 vCPUs (Intel Xeon).", "Our DFT code, r²SCAN DFPT Γ-point phonons with their ground state (28 atoms, 12 k-points): 39 min on 16 vCPUs (Intel Xeon).", "pydefect, finite-size charge corrections, 15 runs: 2 to 3 s each on 4 vCPUs, summing to 32 s.", "Its runs, timed or not, include those on the perfect crystal, and any on an element, but not those behind its hull of competing phases."]}}